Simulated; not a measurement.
{"formula": "Ta5Zn", "space_group": "P4/mmm", "property": "electric field gradients and quadrupole couplings", "method": {"name": "r²SCAN", "program": "dft", "known_error": "In our tests on 74 crystals, 83 quadrupole couplings of various elements lay typically 10% from the measured ones, and within 25% four times in five, though small ones can be far off."}, "notes": ["The gradients are for atoms at rest. Vzz is the tensor's principal value of largest size. A coupling is the size of eQVzz/h, for the isotope's tabulated quadrupole moment Q (Stone, IAEA, INDC(NDS)-0833, 2021). A site's number counts its element's sites in the structure's order.", "Spin–orbit coupling is left out, which can move the gradients at and beside Ta. In our tests it moved some heavy elements' by next to nothing, and Bi's in Bi₂Se₃ by over half."], "caution": "Some of these results are doubtful; see the notes after them.", "structure": {"cell": {"a": 3.336, "c": 9.323}, "sites": [["Ta", "1a", 0, 0, 0], ["Ta", "2g", 0, 0, 0.3427], ["Ta", "2h", 0.5, 0.5, 0.1745], ["Zn", "1d", 0.5, 0.5, 0.5]], "relaxed_in": "r²SCAN", "starting_structure": "a calculated one from the Alexandria database"}, "values": {"sites": {"Ta1": {"Vzz_1e21_V_per_m2": 3.35, "asymmetry": 0.0, "isotope": "181Ta", "quadrupole_coupling_size_MHz": 257, "highest_NQR_line_MHz": 55.0}, "Ta2": {"Vzz_1e21_V_per_m2": 4.75, "asymmetry": 0.0, "isotope": "181Ta", "quadrupole_coupling_size_MHz": 364, "highest_NQR_line_MHz": 78.0}, "Ta3": {"Vzz_1e21_V_per_m2": 4.6, "asymmetry": 0.0, "isotope": "181Ta", "quadrupole_coupling_size_MHz": 353, "highest_NQR_line_MHz": 75.5}, "Zn": {"Vzz_1e21_V_per_m2": -0.55, "asymmetry": 0.0, "Vzz_axis": "along c (towards a neighbouring Ta)", "isotope": "67Zn", "quadrupole_coupling_size_MHz": 1.64, "highest_NQR_line_MHz": 0.491}}}, "ground_state": {"method": "r²SCAN", "program": "dft", "energy_above_hull_meV_per_atom": 54, "magnetic_order": "none"}, "notes_on_the_results": {"notes": ["At Ta1, Ta2 and Ta3, a coarser mesh of k-points may change the gradient by up to a quarter, or by 0.04 × 10²¹ V/m² where it is small."]}, "run_times": {"this_property": ["r²SCAN single point with electric field gradients (6 atoms, 3,888 k-points): 10 s on 16 vCPUs (Intel Xeon).", "r²SCAN single point with electric field gradients (6 atoms, 1,800 k-points): 29 s on 4 vCPUs (Intel Xeon).", "Together these used 4.6 vCPU-minutes."]}}